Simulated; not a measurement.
{"formula": "V2O5", "space_group": "Cc", "property": "point defect", "of": {"defect": "interstitial O"}, "method": {"name": "HSE06 supercell at one k-point, with the atoms held where r²SCAN left them after a search in PBEsol, and corrected for its size", "program": "VASP 6.6.1, with our DFT code for the band gap and the permittivities, and pydefect 0.10.1 for the correction"}, "notes": ["Charges from +4 to −2 were calculated, in a supercell of 70 atoms whose images lie 10.5 Å apart. There, at one mean-value k-point, away from Γ, VASP relaxed 30 defect structures with PBEsol, and then, with r²SCAN, the best at each charge that the defect held. A relaxation stops, often at its first step in the second functional, once it is predicted to gain under 4 meV more in the first or 8 meV in the second, and that gain is counted. One that runs out of steps may have up to 50 meV left. The size correction (after Kumagai and Oba) uses a static permittivity of 16 to 34 by axis.", "Each charge's spin was chosen at a k-point that splits degenerate levels, and in PBEsol unless another came close there, so a higher one may be the true one. Only its likeliest places were calculated, so a lower one may have been missed. Only the nearest neighbours are listed, so longer bonds may be left out.", "In such a compound of V, HSE06's gap may be too wide as well as too narrow, and the levels' depths err with it.", "The remaining notes are on the crystal's structure and ground state.", "The gap in r²SCAN is typically 20 to 30% too narrow, by our tests."], "caution": "Some of these results are doubtful; see the notes after them.", "structure": {"cell": {"a": 7.603, "b": 7.31, "c": 7.568, "beta": 116.41}, "sites": [["V", "4a", 0, 0.1266, 0], ["V", "4a", 0.2024, 0.2708, 0.7061], ["O", "4a", 0.1191, 0.2632, 0.9038], ["O", "4a", 0.1623, -0.0197, 0.1732], ["O", "4a", 0.3306, 0.5039, 0.3222], ["O", "4a", 0.3906, 0.245, 0.6119], ["O", "4a", 0.5167, 0.1575, 0.0203]], "relaxed_in": "r²SCAN", "starting_structure": "a calculated one from the Open Quantum Materials Database"}, "values": {"host_band_gap_eV": 2.98, "stable_charges": null, "transition_levels": [{"charges": "+4/+3", "above_valence_band_eV": null, "below_conduction_band_eV": null}, {"charges": "+3/+2", "above_valence_band_eV": 0.75, "below_conduction_band_eV": 2.23}, {"charges": "+2/0", "above_valence_band_eV": 2.0, "below_conduction_band_eV": 0.98}, {"charges": "0/-2", "above_valence_band_eV": 2.27, "below_conduction_band_eV": 0.71}]}, "ground_state": {"method": "r²SCAN", "program": "our DFT code", "energy_above_hull_meV_per_atom": 15, "magnetic_order": "none"}, "notes_on_the_results": {"notes": ["VASP then ran HSE06 on seven of the defect's structures and on the perfect cell, with the atoms held. Those are the states that were stable in r²SCAN or might become so, and the hybrid hasn't tested any other charge. The valence-band top is the perfect cell's highest level, moved by r²SCAN's step from its k-point to the true top, and the gap of 3.0 eV is HSE06's by our DFT code.", "The study in r²SCAN has these doubts. At a charge of +4, but for the move of the valence-band top to HSE06's, holes are bound hardly more deeply than in the perfect crystal, if at all, and may lie on the host. So that charge isn't counted. Whether a charge more positive than +3 is stable isn't known, since that turns on an energy that this method can't give. The hybrid ran only on its structures, so a level beside a charge of +4 isn't settled here either.", "As the Fermi level rises through the gap, the defect's charge seems to go from +4 to +3, then +2, then 0, then −2. (+4/+3) isn't settled, and came out 0.12 eV above the valence-band top and 2.86 eV below the conduction-band bottom. (+3/+2) lies 0.75 eV above the valence-band top and 2.23 eV below the conduction-band bottom. (+2/0) lies 2.00 eV above the valence-band top and 0.98 eV below the conduction-band bottom. It takes more than one electron at once (negative U), and there the charge +1 lies 0.36 eV higher. (0/−2) lies 2.27 eV above the valence-band top and 0.71 eV below the conduction-band bottom. It takes more than one electron at once (negative U), and there the charge −1 lies 0.57 eV higher.", "Counting from the valence-band top, the study from r²SCAN's energies, in the same gap, has (+4/+3) at 0.05 eV; (+3/+2) at 0.85 eV; (+2/0) at 1.99 eV; (0/−2) at 2.15 eV. Not all of that study's levels are settled.", "At a charge of −2, it has 1 V at 1.64 Å. At a charge of 0, it has 1 O at 1.42 Å. At a charge of +2, with two unpaired electrons and 97% of the atoms' spin on two O, it has 1 O at 1.23 Å, and one V atom has moved 1.1 Å away from it. At a charge of +3, with one unpaired electron and 73% of the atoms' spin on two O, it has 1 O at 1.19 Å, and one V atom has moved 1.1 Å away from it. At a charge of +4, it has 1 O at 1.25 Å, and one O atom has moved 1.3 Å off its site.", "At a charge of +4, HSE06 leaves a force of 2.3 eV/Å, net of any in the perfect cell, on an atom, so that state might gain up to some tenths of an eV by relaxing.", "That near the valence-band top, and at so high a charge, (+4/+3) may not lie in the gap at all, given the error of the correction for the cell's size.", "The remaining notes are on the crystal's structure and ground state.", "The crystal lies 15 meV per atom above another structure of this formula, one from our own calculations in space group P4/n."], "on_the_method": {"known_error": "This sort of defect wasn't checked systematically, but donors' levels deeper than 0.1 eV were 0.3 eV from measured ones on average, and anion vacancies' 0.5 eV."}}, "run_times": {"this_property": ["Our DFT code, r²SCAN single point (14 atoms, 63 k-points): 11 s on 4 vCPUs (AMD EPYC).", "Our DFT code, HSE06 single point with band energies (14 atoms, 63 k-points, bands at 2 k-points): 73 s on 16 vCPUs (AMD EPYC).", "Our DFT code, r²SCAN single point with band energies (14 atoms, 96 k-points, bands at 4 k-points): 15 s on 4 vCPUs (AMD EPYC).", "Our DFT code, r²SCAN DFPT Γ-point phonons, permittivity and Born charges with their ground state (14 atoms, 100 k-points, further k-points of its own for the field's response): 50 s on 16 vCPUs (AMD EPYC).", "pydefect, finite-size charge corrections, 36 runs: 2 to 3 s each on 4 vCPUs, summing to 86 s.", "Its runs, timed or not, include those on the perfect crystal, and the semilocal search for the defect's structures."]}}